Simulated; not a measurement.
{"formula": "TiNb5Sn2", "space_group": "P-4m2", "property": "orbital make-up of the electronic states", "method": {"name": "r²SCAN, with Löwdin's projections of the states", "program": "our DFT code", "known_error": "In our tests on 61 crystals, our DFT code and VASP agreed within 0.05 eV on a centre and 1 point on a share nine times in ten, but another choice of orbitals often changes a share by 10 to 60% of itself, and typically moves a centre by 0.1 eV, or by 0.3 for an early metal's d and 0.7 for a metal's p."}, "notes": ["Our DFT code projects the states on free atoms' orbitals, made orthogonal by Löwdin's method, and our own script averages over energy, so counts and shares are approximate.", "A shell's centre is the mean energy of the middle 80% of its filled states, over all its element's atoms, and its marks are the means around their 10% and 90% points. Its count includes its share of the bonds, so a formally empty shell has one too.", "Energies are from the Fermi level, and states are counted down to −17 eV. A shell may have gaps between its marks, so its centre is a mean and needn't be a level. Weight in a distant band can pull a mark far out, and the centre too.", "Densities of states are of both spins, and are converged to about 5%, except beside narrow peaks and in dips. Those at the Fermi level are averaged over about 0.1 eV, so beside a steep edge they take in its tail.", "The rest of the states lies in shells that aren't named, such as most elements' outer s, or in no orbital, as between the atoms. Most metals' empty p shells aren't projected on, so their neighbours' counts and shares take in part of that weight.", "These states are calculated without spin–orbit coupling, which would split Sn 5p."], "caution": "The crystal's structure or ground state is in some doubt; see the notes after the results.", "structure": {"cell": {"a": 5.273, "c": 5.336}, "sites": [["Ti", "1a", 0, 0, 0], ["Nb", "1d", 0, 0, 0.5], ["Nb", "4k", 0.246, 0.5, 0.2584], ["Sn", "2g", 0, 0.5, 0.7574]], "relaxed_in": "r²SCAN", "starting_structure": "a calculated one from the Open Quantum Materials Database"}, "values": {"filled_shells": {"Ti 3d": {"electrons_per_atom": 2.8, "centre_eV": -1.29, "lower_mark_eV": -3.4, "upper_mark_eV": -0.2}, "Nb 4d": {"electrons_per_atom": 4.3, "centre_eV": -1.77, "lower_mark_eV": -4.1, "upper_mark_eV": -0.3}, "Sn 5s": {"electrons_per_atom": 1.2, "centre_eV": -8.31, "lower_mark_eV": -8.9, "upper_mark_eV": -5.8}, "Sn 5p": {"electrons_per_atom": 2.9, "centre_eV": -3.16, "lower_mark_eV": -4.7, "upper_mark_eV": -1.1}}, "states_at_the_fermi_level_per_eV_per_atom": 1.31, "mean_states_per_eV_per_atom_in_ranges_from_the_fermi_level": {"−1.5 to 0 eV": 1.05, "−0.3 to 0 eV": 1.43, "0 to 0.3 eV": 1.08, "0 to 1.5 eV": 0.59}, "shares_at_the_fermi_level_percent": {"Nb 4d": 70, "Ti 3d": 15, "Sn 5p": 6, "Sn 5s": 1, "the rest": 9}, "states_at_the_fermi_level_per_eV_per_atom_of_its_element": {"Ti 3d": 1.52, "Nb 4d": 1.46, "Sn 5s": 0.035, "Sn 5p": 0.32}}, "ground_state": {"method": "r²SCAN", "program": "our DFT code", "energy_above_hull_meV_per_atom": 23, "magnetic_order": "antiferromagnetic"}, "notes_on_the_results": {"notes": ["Within 1.5 eV of the Fermi level the density of states, per eV and atom and averaged over about 0.1 eV, is highest (1.48) at −0.10 eV. It stays above half of that from −0.78 to +0.28 eV. Within 1.5 eV of the Fermi level it is lowest (0.30) at +0.55 eV.", "The remaining notes are on the crystal's structure and ground state.", "DFT often gives a metal weak moments that the real one lacks, so this one's may not be real."]}, "run_times": {"this_property": ["Our DFT code, r²SCAN single point with density of states (16 atoms, 7×7×7 k-mesh, 12×12×12 k-mesh for the density of states, spin-polarised): 1.9 min on 16 vCPUs (AMD EPYC)."]}}